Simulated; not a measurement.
{"film": "organosilicate glass (SiCOH) with two methyl groups to three Si", "gas": "HCl", "method": "Plane-wave PAW DFT in VASP 6.6.1, at Γ, in fixed periodic cells with one neutral molecule or atom of the gas. The learned potential PET-MAD-S 1.6, with D3, proposed the sites and paths, and chose the optimiser's steps. Any structure here was then relaxed on r²SCAN+rVV10's own forces, with a cutoff of 400 eV and VASP's standard PAW datasets for most non-metals. Those settings also gave the vibrations, and leave multiple bonds such as N₂'s about 1% too long. Energies are single points at those structures, with more accurate datasets and a cutoff of 600 eV, in r²SCAN+rVV10, rev-vdW-DF2, PBE0-D3(BJ) and r²SCAN. The last lacks long-range dispersion, and any of them may prefer another site or path than the first's. Spin is assumed to be absent. Energies have no zero-point or thermal term, unless they say so.", "cells": "The film is modelled by 5 periodic cells, with no surface, which were chosen from 12 for a low energy and a wide gap. Each was built from chosen groups, with no dangling bond, by Wooten, Winer and Weaire's bond switching on our own rough springs, at a chosen 1.45 g/cm³, so its chemistry is assumed, and a deposited film has more defects. The learned potential PET-MAD-S 1.6 then relaxed each, with or without a brief anneal, and kept whichever of 50 or more local disturbances lowered it, and r²SCAN+rVV10 relaxed it to zero stress. This case tried 5 of them, with their atoms relaxed again in VASP.", "check_against_measurements": "This case has no verdict of its own. r²SCAN+rVV10's medians, with zero-point energy, were compared with measurements by marks that were set beforehand. Plain, melt-quenched amorphous SiO₂ passes, against silica glass. For He, Ne, H₂, O₂, Ar and N₂ the barriers to diffusion are off by 0.11 eV (14%) on average, and the permeabilities, at 200 to 1,000 °C, by a factor of 5. With Kr too, the permeabilities' activation energies are off by 0.16 eV (19%). Ar's barriers are too high, and O₂'s and N₂'s too low. SiO₂ of ordinary density that was built by bond switching is too open: its permeabilities are about 30 times too high, and their activation energies just miss their mark of 25%. A looser set of four barriers to diffusion, whose real films may differ from these cells, is off by 44%, and misses its mark of 35%. He's in amorphous ZrSiO₄ is within 1%, and water's is too low by under 10% in SiO₂ and by about a quarter in porous SiCOH, but H₂'s in hydrogenated carbon is six times too high. Against membranes that probably have pores or defects, with no mark, the activation energies of He and H₂ in SiC:H are six to eight times too high, and in the most methylated SiCOH, He's is about 20% too high and CO₂'s a third of the measured one. So a deposited film may pass a gas far more easily than these cells do.", "known_errors": "These are of the barrier to permeation in r²SCAN+rVV10, with percentages of the values' mean size. A case's cells scatter by 0.42 eV (37%) on average, as a standard deviation, so a median of five is itself rough. In cells of 22 films, nearly all of light elements, eight k-points or single points in a second code (our DFT code) each moved it by under 0.01 eV (under 1%) on average. Relaxing at the final settings moved it by 0.02 eV (1%), mostly through one cell that fell by a fifth. In the learned potential, eight copies of the cell with one molecule lowered it by 0.04 eV (3%) on average, and by up to 0.12 eV, in the 20 that converged. A harder search from another seed gave the same value, to 0.03 eV, in 24 of 28 cells, a lower one in two, a higher one in one, and no path in one. ", "film_alone": {"atoms_in_a_cell": {"Si": 27, "C": 18, "O": 45, "H": 54}, "density_g_per_cm3": 1.61, "median_gap_at_Γ_eV": {"r²SCAN+rVV10": 6.12, "rev-vdW-DF2": 5.34, "PBE0-D3(BJ)": 7.88, "r²SCAN": 6.26}}, "definitions": "A cell's path is the lowest that was found on which the gas can go on without end, in any one direction, through the periodic film. A window is a narrow place between two voids, and a top is a maximum of the energy along a path. The barrier to permeation is the highest top's energy minus the free gas's, and is negative where the whole path lies below that. The barrier to diffusion is that top's energy minus the cell's lowest site's, for a gas that has come to equilibrium among the sites. The gas has to stay whole, with no new covalent bond, though it may bind to a metal's ion, and H₂O, NH₃, HF and H₂ to any cation. Nothing here includes pinholes, cracks, grain boundaries, pores wider than a cell or transport after a reaction, any of which can carry far more in a real film. The potential searched the windows, dropping any hop in which the gas reacts, and it alone shows that a path joins up. DFT converged those of its tops that could be the highest, and their rivals, and then relaxed to both sides of the highest. A ring is a loop of the film's bonds at that top. The gas is followed in straight lines from the top to the minima on both sides, and may cross the smallest ring well before or after the top, which counts only if that ring is still whole. A larger ring is also named if one was found around the gas at the top. A top's lowest vibration is taken for the one along the path, and is left out. The gas's vibrations are harmonic, with the film held. One whose force constant is negative or under 0.05 eV/Å² is listed as soft, and is raised to that wherever it's used. The film's strain energy is that of its atoms as they stand, with the gas taken away, minus the relaxed film's. Two of the film's atoms count as bonded up to 0.33 Å beyond their covalent radii's sum, but not a metal to a metal, Si or Ge, nor two cations that only share an edge. A bond is listed as broken or made only if their distance also changes by more than 0.5 Å.", "cells_with_a_value": 5, "doubts": ["Some of these results are doubtful; see the notes after them."], "median_barrier_to_permeation_eV": {"r²SCAN+rVV10": 0.04, "rev-vdW-DF2": 0.15, "PBE0-D3(BJ)": 0.05, "r²SCAN": 0.27}, "methods_with_dispersion_agree_on_that": {"on_the_sign": true, "spread_eV": 0.11}, "median_barrier_to_diffusion_eV": {"r²SCAN+rVV10": 0.48, "rev-vdW-DF2": 0.56, "PBE0-D3(BJ)": 0.48, "r²SCAN": 0.51}, "r²SCAN+rVV10's_medians_with_the_gas's_zero-point_energy_eV": {"permeation": 0.08, "diffusion": 0.47}, "rough_permeability": {"about": "By transition-state theory at each cell's highest top alone: (kT/h) × (q_top/q_gas) × exp(−E/kT) × L²/(3V) ÷ RT. E is the barrier to permeation with no zero-point energy, L the path's repeat and V the cell's volume. q_top is the partition function of the gas's vibrations there, less the lowest, and q_gas the free ideal gas's in a unit volume, both from the bottoms of their wells. Every method takes r²SCAN+rVV10's vibrations. For a dilute gas, the flux through a film is this times the difference in pressure, divided by the thickness. It leaves out other paths and tops, tunnelling, the film's own motion and any change in the film on heating. It's therefore uncertain by a power of ten at best, and by many where the barrier is high, the film is cold or the cells differ. At 25 °C the median cell's lowest site would be half full at about 1e5 Pa, above which the gas isn't dilute and this may not hold.", "median_log10_of_mol_per_m_s_Pa": {"25 °C": {"r²SCAN+rVV10": -15.9, "rev-vdW-DF2": -17.8, "PBE0-D3(BJ)": -16.2, "r²SCAN": -19.8}, "200 °C": {"r²SCAN+rVV10": -15.3, "rev-vdW-DF2": -16.5, "PBE0-D3(BJ)": -15.5, "r²SCAN": -17.8}, "400 °C": {"r²SCAN+rVV10": -15.0, "rev-vdW-DF2": -15.8, "PBE0-D3(BJ)": -15.1, "r²SCAN": -16.7}}, "r²SCAN+rVV10's_in_each_cell": {"25 °C": [-23.5, -13.5, -15.9, -13.0, -17.5], "200 °C": [-20.4, -13.6, -15.3, -13.8, -16.5], "400 °C": [-18.8, -13.6, -15.0, -14.1, -16.0]}}, "by_cell": {"cell 1": {"search": "The potential tried 73 windows and relaxed 90 hops among 110 sites, in 59,412 force calls. The path repeats after 12.1 Å. DFT was run at 1 of its 4 tops, and at 6 of rival paths.", "highest_top": {"energy_above_the_free_gas_eV": {"r²SCAN+rVV10": 0.44, "rev-vdW-DF2": 0.56, "PBE0-D3(BJ)": 0.47, "r²SCAN": 0.7}, "r²SCAN+rVV10": {"zero-point_energy_above_the_free_gas's_eV": 0.06, "gas's_wavenumbers_per_cm": [120, 150, 460, 520, 2660], "gas's_bonds_Å": [1.3], "nearest_contacts_Å": "H···O 1.99, H···H 2.43, Cl···H 2.72, H···H 2.74, Cl···H 2.74, Cl···H 2.75", "gas's_Bader_charge": -0.01, "from_its_centre_to_the_untouched_film's_nearest_atom_Å": 1.39, "film's_largest_move_Å": "H 2.07", "film's_strain_energy_eV": 0.69, "part_of_that_which_stays_once_the_film_is_relaxed_without_the_gas_eV": 0.15, "film's_bonds_changed": "none", "gas's_atoms_from_its_centre_Å": "Cl -0.01 -0.01 0.03; H 0.22 0.22 -1.22", "film's_atoms_within_4_Å_of_that_centre": "H -1.93 1.28 -0.80; H 1.27 2.40 0.05; H -1.27 -2.24 -0.95; H 1.84 -1.80 1.00; H -0.02 -2.83 0.16; H 2.60 1.46 -0.66; H 2.17 -0.59 2.25; C 2.01 2.39 -0.74; O 0.66 1.12 -2.94; H 0.59 2.31 2.23; C -0.78 -3.13 -0.56; C 2.02 -1.66 2.07; C -2.36 1.92 -1.58; H 2.26 1.77 2.02; O -0.59 -1.28 3.30; H -2.30 1.39 -2.53; Si 1.22 2.57 -2.38; C 1.52 2.08 2.76; H 1.32 1.23 3.42; Si 0.67 -2.32 3.13"}}, "barrier_to_diffusion_eV": {"r²SCAN+rVV10": 0.85, "rev-vdW-DF2": 0.91, "PBE0-D3(BJ)": 0.85, "r²SCAN": 0.88}, "the_step_across_that_top_in_r²SCAN+rVV10": {"gas's_move_Å": 7.4, "film's_largest_move_Å": 1.1, "smallest_ring_found_that_the_gas_passes_through": "our search found none, but can miss a large one", "top_above_the_minima_on_its_two_sides,_at_the_relaxations'_settings_eV": [0.69, 0.78]}}, "cell 2": {"search": "The potential tried 73 windows and relaxed 73 hops among 69 sites, in 33,557 force calls. The path repeats after 17.4 Å. DFT was run at 14 of its 18 tops, and at 2 of rival paths.", "highest_top": {"energy_above_the_free_gas_eV": {"r²SCAN+rVV10": -0.07, "rev-vdW-DF2": -0.02, "PBE0-D3(BJ)": -0.08, "r²SCAN": 0.12}, "r²SCAN+rVV10": {"it_is": "the highest of a few structures that were relaxed across the path, as no saddle converged near the proposed one", "zero-point_energy_above_the_free_gas's_eV": 0.03, "gas's_wavenumbers_per_cm": [70, 100, 180, 230, 2910], "gas's_bonds_Å": [1.28], "nearest_contacts_Å": "H···H 1.97, H···H 2.15, H···C 2.47, Cl···H 2.69, Cl···H 2.71, H···H 2.92", "gas's_Bader_charge": -0.01, "from_its_centre_to_the_untouched_film's_nearest_atom_Å": 2.34, "film's_largest_move_Å": "H 0.65", "film's_strain_energy_eV": 0.09, "film's_bonds_changed": "none", "gas's_atoms_from_its_centre_Å": "Cl 0.01 0.02 -0.03; H -0.40 -0.53 1.05", "film's_atoms_within_4_Å_of_that_centre": "H 0.67 1.42 -2.23; H 1.68 -0.05 -2.16; H -1.16 1.06 2.27; H -1.87 -1.97 -1.13; H 2.35 1.13 1.70; H -1.58 -0.65 2.62; H 1.55 -2.71 0.46; C 1.41 0.81 -2.77; H -0.07 -3.27 0.09; H 1.06 -2.93 -1.23; H -3.29 0.70 -0.53; C -1.60 0.38 3.01; C 0.97 -3.35 -0.22; H 0.58 3.19 1.47; H 3.07 -0.28 2.48; H 2.30 1.44 -2.90; C 2.97 0.81 2.54"}}, "barrier_to_diffusion_eV": {"r²SCAN+rVV10": 0.37, "rev-vdW-DF2": 0.38, "PBE0-D3(BJ)": 0.34, "r²SCAN": 0.33}, "the_step_across_that_top_in_r²SCAN+rVV10": {"gas's_move_Å": 2.0, "film's_largest_move_Å": 0.9, "smallest_ring_found_that_the_gas_passes_through": "our search found none, but can miss a large one", "top_above_the_minima_on_its_two_sides,_at_the_relaxations'_settings_eV": [0.02, 0.07]}}, "cell 3": {"search": "The potential tried 74 windows and relaxed 129 hops among 119 sites, in 70,869 force calls. The path repeats after 12.3 Å. DFT was run at 2 of its 9 tops, and at 7 of rival paths.", "highest_top": {"energy_above_the_free_gas_eV": {"r²SCAN+rVV10": 0.04, "rev-vdW-DF2": 0.15, "PBE0-D3(BJ)": 0.05, "r²SCAN": 0.27}, "r²SCAN+rVV10": {"it_is": "a converged saddle", "zero-point_energy_above_the_free_gas's_eV": 0.04, "gas's_wavenumbers_per_cm": [100, 110, 120, 440, 2880], "gas's_bonds_Å": [1.284], "nearest_contacts_Å": "H···H 2.24, H···O 2.39, H···O 2.45, Cl···H 2.58, H···Si 2.77, H···H 2.77", "gas's_Bader_charge": 0.0, "from_its_centre_to_the_untouched_film's_nearest_atom_Å": 1.82, "film's_largest_move_Å": "H 1.28", "film's_strain_energy_eV": 0.26, "film's_bonds_changed": "none", "gas's_atoms_from_its_centre_Å": "Cl 0.01 -0.01 -0.03; H -0.47 0.28 1.12", "film's_atoms_within_4_Å_of_that_centre": "H -2.46 -0.44 0.41; H 1.65 -1.25 -1.59; H -1.65 2.24 -0.54; H 0.62 -0.37 -2.75; H 1.86 -2.24 0.91; H 2.28 2.04 0.68; O 0.90 -0.16 3.04; C 1.35 -1.18 -2.64; O 0.02 2.25 2.50; H 3.12 0.63 1.33; Si 1.37 1.40 2.86; C -3.26 -0.58 1.15; C 2.68 1.60 1.60; H -2.81 -0.81 2.12; C -2.23 2.58 -1.41; H -1.59 2.48 -2.29; O -3.35 0.10 -2.15"}}, "barrier_to_diffusion_eV": {"r²SCAN+rVV10": 0.48, "rev-vdW-DF2": 0.56, "PBE0-D3(BJ)": 0.48, "r²SCAN": 0.51}, "the_step_across_that_top_in_r²SCAN+rVV10": {"gas's_move_Å": 3.1, "film's_largest_move_Å": 1.3, "smallest_ring_found_that_the_gas_passes_through": "our search found none, but can miss a large one", "top_above_the_minima_on_its_two_sides,_at_the_relaxations'_settings_eV": [0.05, 0.24]}}, "cell 4": {"search": "The potential tried 74 windows and relaxed 92 hops among 92 sites, in 44,104 force calls. The path repeats after 12.3 Å. DFT was run at 9 of its 12 tops, and at 7 of rival paths.", "highest_top": {"energy_above_the_free_gas_eV": {"r²SCAN+rVV10": -0.17, "rev-vdW-DF2": -0.08, "PBE0-D3(BJ)": -0.15, "r²SCAN": 0.06}, "r²SCAN+rVV10": {"zero-point_energy_above_the_free_gas's_eV": 0.06, "gas's_wavenumbers_per_cm": [100, 130, 420, 520, 2680], "gas's_bonds_Å": [1.297], "nearest_contacts_Å": "H···O 1.91, H···H 2.35, H···O 2.47, H···H 2.62, H···Si 2.69, Cl···H 2.71", "gas's_Bader_charge": -0.02, "from_its_centre_to_the_untouched_film's_nearest_atom_Å": 1.96, "film's_largest_move_Å": "H 0.82", "film's_strain_energy_eV": 0.17, "film's_bonds_changed": "none", "gas's_atoms_from_its_centre_Å": "Cl 0.03 -0.02 0.00; H -1.13 0.56 0.09", "film's_atoms_within_4_Å_of_that_centre": "H -1.28 0.71 -2.25; H 2.33 -0.97 -1.09; H 2.15 0.64 1.78; H 1.33 -2.44 -1.00; H -2.46 -1.69 0.16; H -0.16 2.81 1.26; O -2.18 -0.08 2.23; O -2.85 1.36 0.18; C 2.06 -1.89 -1.62; H 2.27 2.27 1.11; C -1.82 1.64 -2.41; O -0.16 -1.00 -3.31; H -1.12 2.46 -2.20; C 2.35 1.68 2.03; O -0.07 -0.98 3.55; H 1.56 2.01 2.71; Si -1.62 -1.26 3.17; Si -3.17 1.10 1.76; Si 1.40 -1.49 -3.28; O -1.71 -2.66 2.38; C -3.44 -1.98 -0.20; Si -3.30 1.77 -1.35"}}, "barrier_to_diffusion_eV": {"r²SCAN+rVV10": 0.24, "rev-vdW-DF2": 0.33, "PBE0-D3(BJ)": 0.26, "r²SCAN": 0.3}, "the_step_across_that_top_in_r²SCAN+rVV10": {"gas's_move_Å": 1.3, "film's_largest_move_Å": 1.7, "smallest_ring_found_that_the_gas_passes_through": "our search found none, but can miss a large one", "top_above_the_minima_on_its_two_sides,_at_the_relaxations'_settings_eV": [0.02, 0.12]}}, "cell 5": {"search": "The potential tried 74 windows and relaxed 78 hops among 137 sites, in 49,004 force calls. The path repeats after 16.9 Å. DFT was run at 5 of its 8 tops, and at 7 of rival paths.", "highest_top": {"energy_above_the_free_gas_eV": {"r²SCAN+rVV10": 0.11, "rev-vdW-DF2": 0.17, "PBE0-D3(BJ)": 0.1, "r²SCAN": 0.32}, "r²SCAN+rVV10": {"it_is": "the highest of a few structures that were relaxed across the path, as no saddle converged near the proposed one", "zero-point_energy_above_the_free_gas's_eV": 0.06, "gas's_wavenumbers_per_cm": [100, 150, 460, 600, 2530], "gas's_bonds_Å": [1.307], "nearest_contacts_Å": "H···O 1.78, Cl···H 2.57, H···H 2.59, Cl···H 2.63, H···Si 2.69, H···H 2.71", "gas's_Bader_charge": -0.02, "from_its_centre_to_the_untouched_film's_nearest_atom_Å": 1.64, "film's_largest_move_Å": "H 1.52", "film's_strain_energy_eV": 0.4, "film's_bonds_changed": "none", "gas's_atoms_from_its_centre_Å": "Cl -0.01 0.00 -0.04; H 0.18 0.01 1.26", "film's_atoms_within_4_Å_of_that_centre": "H -1.83 1.65 -0.78; H -1.14 -2.38 0.06; H 2.79 0.21 0.55; H 1.32 1.71 -1.88; H 2.32 -1.43 1.03; O 0.61 -0.02 2.98; H -2.80 0.29 -1.34; C 2.88 -0.54 1.34; C -2.60 1.36 -1.49; H 2.31 -1.44 -2.04; C -1.90 -2.83 0.70; H 2.81 1.92 -0.94; C 2.41 1.80 -1.95; H -2.83 -2.26 0.58; Si 2.26 0.03 2.97; H 2.80 0.87 -2.37; O -1.52 -1.49 3.28; H 1.16 -2.54 -2.79; Si -0.70 -0.26 3.92"}}, "barrier_to_diffusion_eV": {"r²SCAN+rVV10": 0.64, "rev-vdW-DF2": 0.69, "PBE0-D3(BJ)": 0.61, "r²SCAN": 0.62}}}, "notes_on_the_results": {"doubts": ["In cell 2, r²SCAN+rVV10 confirmed no saddle at 2 of the path's tops, and slid well aside and below the proposal there, so the value may be too low.", "The search in cell 2 stopped at its limit, so a lower path is more likely to have been missed there.", "The search in cell 3 stopped at its limit, so a lower path is more likely to have been missed there.", "The search in cell 4 stopped at its limit, so a lower path is more likely to have been missed there.", "The relaxations from the two sides of cell 5's highest top ended in about the same place, so DFT hasn't shown what it joins.", "In cell 5, r²SCAN+rVV10 confirmed no saddle at 1 of the path's tops, and slid well aside and below the proposal there, so the value may be too low.", "The search in cell 5 stopped at its limit, so a lower path is more likely to have been missed there."]}, "run_times": ["r²SCAN+rVV10 relaxation and vibrations of the free gas, in VASP (2 atoms): 303 s on 16 vCPUs (Intel Xeon).", "single points in r²SCAN+rVV10, then rev-vdW-DF2, then r²SCAN, then PBE0-D3(BJ), in VASP, 16 runs (2 to 146 atoms): 176 to 2,418 s each on 16 vCPUs (AMD EPYC, Intel Xeon).", "r²SCAN+rVV10 relaxation of the film alone, in VASP, 11 runs (144 atoms): 234 to 926 s each on 16 vCPUs (AMD EPYC, Intel Xeon).", "the search for sites and paths with the learned potential PET-MAD-S 1.6, 5 runs (146 atoms): 4,372 to 10,638 s each on 16 vCPUs (AMD EPYC, Intel Xeon).", "r²SCAN+rVV10 relaxation of the gas at a site, in VASP, 20 runs (146 atoms): 184 to 595 s each on 16 vCPUs (AMD EPYC, Intel Xeon).", "r²SCAN+rVV10 search for the saddle at a top, in VASP, 60 runs (146 atoms): 396 to 3,591 s each on 16 vCPUs (AMD EPYC, Intel Xeon).", "r²SCAN+rVV10 relaxations from both sides of the highest top, in VASP, 5 runs (146 atoms): 671 to 3,104 s each on 16 vCPUs (AMD EPYC, Intel Xeon).", "single points in r²SCAN+rVV10, in VASP, 10 runs (144 atoms): 264 to 693 s each on 16 vCPUs (AMD EPYC, Intel Xeon).", "r²SCAN+rVV10 vibrations of the gas in the held film, in VASP, 10 runs (146 atoms): 553 to 1,293 s each on 16 vCPUs (AMD EPYC, Intel Xeon)."]}